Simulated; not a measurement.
{"formula": "K2Ba3Cu2Sb2S10", "space_group": "C2/m", "property": "electric field gradients and quadrupole couplings", "method": {"name": "r²SCAN+rVV10", "program": "dft", "known_error": "In our tests on 74 crystals, 83 quadrupole couplings of various elements lay typically 10% from the measured ones, and within 25% four times in five, though small ones can be far off."}, "notes": ["The gradients are for atoms at rest. Vzz is the tensor's principal value of largest size. A coupling is the size of eQVzz/h, for the isotope's tabulated quadrupole moment Q (Stone, IAEA, INDC(NDS)-0833, 2021). A site's number counts its element's sites in the structure's order.", "Spin–orbit coupling is left out, which can move the gradients at and beside Sb. In our tests it moved some heavy elements' by next to nothing, and Bi's in Bi₂Se₃ by over half.", "The remaining notes are on the crystal's structure and ground state.", "r²SCAN+rVV10 puts Cu's and Ag's filled d levels too high, so such a compound's gap is typically 0.6 to 1.1 eV too narrow, and can close."], "caution": "Some of these results are doubtful; see the notes after them.", "values": {"sites": {"K": {"Vzz_1e21_V_per_m2": 1.16, "asymmetry": 0.84, "isotope": "39K", "quadrupole_coupling_size_MHz": 1.69, "highest_NQR_line_MHz": 0.938}, "Ba1": {"Vzz_1e21_V_per_m2": -4.68, "asymmetry": 0.47, "isotope": "137Ba", "quadrupole_coupling_size_MHz": 26.7, "highest_NQR_line_MHz": 13.8}, "Ba2": {"Vzz_1e21_V_per_m2": -3.55, "asymmetry": 0.38, "isotope": "137Ba", "quadrupole_coupling_size_MHz": 20.2, "highest_NQR_line_MHz": 10.4}, "Cu": {"Vzz_1e21_V_per_m2": -2.45, "asymmetry": 0.72, "Vzz_axis": "along a", "isotope": "63Cu", "quadrupole_coupling_size_MHz": 13.0, "highest_NQR_line_MHz": 7.07}, "Sb": {"Vzz_1e21_V_per_m2": -26.8, "asymmetry": 0.07, "isotope": "121Sb", "quadrupole_coupling_size_MHz": 352, "highest_NQR_line_MHz": 105}, "S1": {"Vzz_1e21_V_per_m2": 10.3, "asymmetry": 0.03, "isotope": "33S", "quadrupole_coupling_size_MHz": 17.3, "highest_NQR_line_MHz": 8.67}, "S2": {"Vzz_1e21_V_per_m2": 25.2, "asymmetry": 0.23, "isotope": "33S", "quadrupole_coupling_size_MHz": 42.3, "highest_NQR_line_MHz": 21.3}, "S3": {"Vzz_1e21_V_per_m2": 14.1, "asymmetry": 0.09, "isotope": "33S", "quadrupole_coupling_size_MHz": 23.6, "highest_NQR_line_MHz": 11.8}}}, "structure": {"cell": {"a": 15.725, "b": 7.275, "c": 9.195, "beta": 115.26}, "sites": [["K", "4i", 0.2901, 0, 0.0646], ["Ba", "2a", 0, 0, 0], ["Ba", "4i", 0.1668, 0, 0.5083], ["Cu", "4h", 0, 0.2943, 0.5], ["Sb", "4i", 0.4319, 0, 0.7851], ["S", "4i", 0.381, 0, 0.4943], ["S", "8j", 0.066, 0.148, 0.7383], ["S", "8j", 0.172, 0.2542, 0.214]], "relaxed_in": "r²SCAN+rVV10", "starting_structure": "a calculated one from the Open Quantum Materials Database"}, "ground_state": {"method": "r²SCAN+rVV10", "program": "dft", "energy_above_hull_meV_per_atom": 4, "magnetic_order": "none"}, "notes_on_the_results": {"notes": ["By Löwdin's projections, Cu's d orbitals hold 9.76 electrons, and dxy + dx²−y² − (dxz + dyz)/2 − dz² is −0.06, with z along the axis of Vzz. These counts move charge from anions to cations, so they compare only between sites with like neighbours, and to about 0.03 electron. A positive imbalance makes Vzz more positive, but uneven p orbitals, which aren't counted, often outweigh it.", "Where the asymmetry is near 1, Vzz's sign and axis say little."]}, "run_times": {"this_property": ["r²SCAN+rVV10 single point with electric field gradients (19 atoms, 100 k-points): 17 s on 16 vCPUs (AMD EPYC).", "r²SCAN+rVV10 single point (19 atoms, 100 k-points): 25 s on 16 vCPUs (AMD EPYC).", "Together these used 11 vCPU-minutes."]}}